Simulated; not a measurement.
{"formula": "CoPt3Ge4", "space_group": "Pm", "property": "relaxed structure and formation energy", "method": {"name": "r²SCAN", "program": "our DFT code", "known_error": "On magnetic metals in our tests, it missed measured formation enthalpies by 0.08 eV per atom and volumes by 2% on average. Its competing phases and elements may have used any of our builds. Put on one zero, their energies agreed within 0.13 meV per atom in nine of ten, but about one magnetic run in fifty ended in another state."}, "notes": ["A learned potential took the relaxation's first steps, and DFT finished it. No distortion of lower symmetry was looked for, except any that an order of spins or orbitals brings, so the crystal may be unstable against one.", "The values with spin–orbit coupling rest on a further run, with no atom moved and the spins started along c. All the others leave it out. In our tests on six compounds, our DFT code and VASP differed by 0.01 eV per atom on average in the coupling's effect on the formation energy.", "The hull is built from a list of measured and predicted phases of these elements, in the same method. Most of those were relaxed by a learned potential and then loosely by DFT, which in a few left the potential's cell as it was.", "In our tests the cohesive energies of 22 transition metals missed by 0.4 eV per atom on average, and a compound carries its elements' errors in proportion.", "The states at the Fermi level are averaged over about 0.1 eV.", "A label such as Pt1 counts that element's sites, in the structure's order.", "The formation energy is relative to ferromagnetic fcc Co (lower in r²SCAN than its usual form), fcc Pt and diamond Ge.", "Our list of phases has no other structure of this formula, so none was compared.", "r²SCAN puts the magnetic metals Cr, Fe and Co too low in energy beside many of their compounds, so one that has been made can seem unstable, most of all where that element is among its competing phases. In our tests, the formation energies of CoSb, Co₂P, Zr₂Co, HfCo₂, FeGe, FeSi and Cr₃Si lay about 0.1 to 0.2 eV per atom above measured ones, but those of Pt's alloys with Cr or Fe (CrPt₃, FePt, FePt₃ and Fe₃Pt) lay about as far below.", "r²SCAN can give a metal moments that are too large, or that the real one lacks, and can choose the wrong order."], "values": {"formation_energy_eV_per_atom": -0.392, "energy_above_hull_meV_per_atom": 0, "cohesive_energy_eV_per_atom": 5.05, "band_gap_eV": 0.0, "states_at_fermi_level_per_eV_per_atom": 0.23, "unenhanced_sommerfeld_coefficient_mJ_per_K2_per_mol_of_atoms": 0.55, "density_g_per_cm3": 12.45, "volume_Å3_per_atom": 15.58, "magnetic_order": "antiferromagnetic", "kind_of_order_is_decided_in_this_method": true, "net_moment_μB_per_formula_unit": 0.0, "formation_energy_with_spin_orbit_eV_per_atom": -0.37, "band_gap_with_spin_orbit_eV": 0.0, "states_at_fermi_level_with_spin_orbit_per_eV_per_atom": 0.24, "dimensions_of_bonding": 3, "is_polar": true, "nearest_neighbours_Å": {"Pt–Ge": 2.4, "Co–Ge": 2.41}, "neighbours": {"Co": "6 Ge at 2.41 to 2.53 Å and 4 Pt (1 at 2.82, 1 at 2.86 and 2 at 3.01 Å)", "Pt1 and Pt2": "6 Ge at 2.40 to 2.71 Å, 2 Co at 2.82 to 3.01 Å and 2 Pt at 2.86 to 3.04 Å", "Pt3": "6 Ge at 2.51 to 2.76 Å and 4 Pt (1 at 2.86, 1 at 2.89 and 2 at 3.04 Å)", "Ge1": "1 Co at 2.42 Å and 5 Pt (1 at 2.53, 2 at 2.54 and 2 at 2.58 Å)", "Ge2": "5 Pt (1 at 2.48, 2 at 2.54 and 2 at 2.68 Å), 1 Co at 2.48 Å and 2 Ge at 2.88 Å", "Ge3": "2 Co at 2.41 Å, 4 Pt (1 at 2.51, 2 at 2.63 and 1 at 2.71 Å) and 2 Ge at 2.88 Å", "Ge4": "4 Pt (1 at 2.40, 2 at 2.48 and 1 at 2.76 Å) and 2 Co at 2.53 Å"}, "shortest_distances_of_other_pairs_Å": {"Co–Co": 3.65}, "lowest_mixture_of_other_formulas": [{"formula": "PtGe", "space_group": "Pnma", "share_of_atoms": 0.5, "formation_energy_eV_per_atom": -0.471, "structure_is_from": "the Materials Project"}, {"formula": "CoPtGe2", "space_group": "P2_1/m", "share_of_atoms": 0.5, "formation_energy_eV_per_atom": -0.311, "structure_is_by_analogy": true}], "energy_above_that_mixture_meV_per_atom": -1}, "structure": {"cell": {"a": 5.558, "b": 3.651, "c": 6.143, "beta": 90.07}, "sites": [["Co", "1a", 0, 0, 0], ["Pt", "1a", 0.4971, 0, 0.0944], ["Pt", "1b", -0.0006, 0.5, 0.6107], ["Pt", "1b", 0.4961, 0.5, 0.4895], ["Ge", "1a", 0.3053, 0, 0.72], ["Ge", "1a", 0.8231, 0, 0.3712], ["Ge", "1b", 0.1762, 0.5, 0.2001], ["Ge", "1b", 0.7061, 0.5, 0.8968]], "relaxed_in": "r²SCAN", "before_relaxation": {"source": "a guess, made by putting other elements into another crystal's structure, and relaxing or resizing it with learned potentials", "space_group": "Pm", "cell": {"a": 5.492, "b": 3.669, "c": 6.169, "beta": 90.21}, "sites": [["Co", "1a", 0, 0, 0], ["Pt", "1a", 0.4971, 0, 0.0889], ["Pt", "1b", 0.0019, 0.5, 0.6012], ["Pt", "1b", 0.4985, 0.5, 0.4892], ["Ge", "1a", 0.3052, 0, 0.7167], ["Ge", "1a", 0.8224, 0, 0.3673], ["Ge", "1b", 0.1787, 0.5, 0.1929], ["Ge", "1b", 0.7134, 0.5, 0.8942]]}}, "notes_on_the_results": {"notes": ["The relaxed crystal is itself among the listed phases, one built by analogy with a form of RhPt₃Ge₄.", "Its electrons could fill whole bands, but these overlap the next by at least 1.69 eV."]}, "run_times": {"relaxation_and_ground_state": ["The learned potential PET-OMat, first guess at the structure, which DFT may not use (8 atoms): 12 s on 4 vCPUs (AMD EPYC).", "Our DFT code, r²SCAN single point, 8 runs (8 atoms): from 17 s (72 k-points, spin-polarised) to 38 s (300 k-points, spin-polarised, light settings) on 4 vCPUs (AMD EPYC), summing to 4.0 min.", "Our DFT code, r²SCAN single point, 15 runs (spin-polarised): from 11 s (8 atoms, 320 k-points, light settings) to 2.5 min (32 atoms, 120 k-points, light settings) on 16 vCPUs (AMD EPYC), summing to 10 min.", "Our DFT code, r²SCAN relaxation, 4 runs (spin-polarised): from 33 s (8 atoms, 288 k-points, 6 steps) to 51 s (8 atoms, 720 k-points, 6 steps) on 16 vCPUs (AMD EPYC), summing to 2.9 min.", "Our DFT code, r²SCAN single point (16 atoms, 160 k-points, spin-polarised, light settings): 63 s on 16 vCPUs (AMD EPYC).", "Our DFT code, r²SCAN single point with band energies (16 atoms, 360 k-points, bands at 272 k-points, spin-polarised): 2.3 min on 16 vCPUs (AMD EPYC).", "Our DFT code, r²SCAN single point with density of states (16 atoms, 72 k-points, 576-point k-mesh for the density of states, spin-polarised): 64 s on 16 vCPUs (AMD EPYC).", "Our DFT code, r²SCAN+SOC single point with density of states (16 atoms, 72 k-points, 576-point k-mesh for the density of states): 1.9 min on 16 vCPUs (AMD EPYC).", "Together these used 5.5 vCPU-hours."]}}